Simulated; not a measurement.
{"property": "core-level binding energies and their shifts (XPS)", "surface": "bare RuAl(110)", "species": "AlMeCl2 (dichloro(methyl)aluminium), after a reaction on the surface. It is split into CH3AlCl (bonded to the surface's Ru) and Cl (bonded to the surface's Al and Ru). Within the adsorbate 1 Al–Cl bond opened.", "structure_from": "r²SCAN+rVV10 in our DFT code relaxed it, after a search with a learned potential. That search was for the whole adsorbate and met this product on the way, so other products may lie lower, and the barrier to it wasn't calculated. In that functional it lies at -2.58 eV from the clean slab and the free adsorbate.", "series": ["Core levels of the products of the adsorption of the methylaluminium chlorides on bare RuAl(110), changing the number of Cl", "Core levels of the products of the adsorption of compounds of Al on bare RuAl(110), changing the ligands", "Core levels of the products of the adsorption of AlMeCl2 on bare silicides and aluminides, changing the compound"], "slab": "The slab was cut from the bulk crystal, with 4 atomic layers. The lowest 2 are held at the bulk's places. Here its cell has 32 Ru, 33 Al, C, 3 H and 2 Cl in all, on 1.00 nm², which makes 1.00 of the added species per nm².", "definition": "A binding energy is the energy that takes one electron out of that atom's core shell, with the other electrons relaxed and the nuclei held, as in the main line of an X-ray photoelectron spectrum (XPS). It counts from the Fermi level. For a shift from a gas, the clean face's work function is added. A shift is this line less the other, so that a positive one is a higher binding energy. Its initial-state part is the change in the depth of the shell's Kohn–Sham level without a hole, and its final-state part is the rest, which is negative where the hole is better screened. Satellites, multiplets and vibrations are left out.", "method": "Plane-wave PAW DFT in VASP 6.6.1, in r²SCAN, RPBE and PBEsol, all on that one structure, with a cutoff of 450 eV, real-space projectors, Gaussian smearing of 0.15 eV, a Γ-centred 3×3 mesh, and the Coulomb kernel cut off across the vacuum. The PAW files are Ru, Al_GW, C, H and Cl_GW. Each energy is the difference of two self-consistent total energies, with and without the hole (ΔSCF). The hole is spherical and has no spin, and the rest of the core is frozen. The runs have no spin. The electron goes to the Fermi level. Our own classical correction, for a charge and its mirror image with the calculated dipole, takes out the repulsion of the hole's periodic images. Charges are Bader's, from critic2, and count the hole's own. They're only a rough guide to a shift, since a hole makes its atom's basin swell, and the border between two atoms of one element moves easily. So a species' gain of Bader electrons overstates what the hole draws from the slab, most of all where its atom is bonded to the surface. A bond here is a distance within about 0.4 Å of the sum of two covalent radii. For H that is 0.3 Å, so a line's fragment may be named without an H that bridges to the surface.", "scale": "The calculation gives only differences, so each functional is made to match one measured line of each element, which no shift depends on: Al 2p3/2 at 72.7 eV from the Fermi level in aluminium (as given by Preobrajenski et al., 2021); Cl 2p3/2 at 207.39 eV in HCl gas (as given by Beach, 1985); C 1s at 290.84 eV in CH4 gas (as given by Wang and Chong, 2025); Ru 3d5/2 at 280 eV from the Fermi level in ruthenium (as given by the X-Ray Data Booklet).", "known_errors": "Our lab check was on faces of metals, clean and with atoms or small molecules. r²SCAN missed 19 measured shifts of the substrate's own top atoms by 0.07 eV on average, or 20% of their mean size (RPBE by 0.06 eV and PBEsol by 0.06 eV), and by 0.1 at most, and had the right sign in 15 of the 15 of 0.2 eV or more. It missed 34 binding energies by 0.20 eV on average, or 0.05% (RPBE by 0.26 eV and PBEsol by 0.27 eV), and by 0.7 at most. In a change of those from one species or surface to another it missed by 0.29 eV, or 23% of the changes' mean size. That met our own marks. It had no case like this one, with such a species on this sort of substrate, so these values' errors may be larger. The scale of Al and Ru is set in a metallic crystal, and carries over to other materials less well. On such scales r²SCAN's binding energies of gases were off from measurements by -0.1 to +0.1 eV for Sn, -1.2 to -0.3 eV for Ti, -1.1 to -0.3 eV for Cr, +0.3 to +0.4 eV for Fe and +0.2 to +0.9 eV for Co (at most 0.3%), and no other element was tested. A distance between such a line and another element's has that error too, and shifts between like compounds should be surer. On the molecules by which we chose the PAW files, r²SCAN's shifts differed on average from those of all-electron PySCF, whose whole core relaxes, by 0.15 eV for Al (6%; 6 molecules; 0.09 eV in the final-state part alone), 0.09 eV for Cl (3%; 7 molecules; 0.03 eV in the final-state part alone), 0.05 eV for C (1%; 10 molecules; 0.03 eV in the final-state part alone) and 0.34 eV for Ru (5%; 3 molecules; 0.07 eV in the final-state part alone). In tests on Al, Cu or Ru, a line moved by 0.02 eV on average and 0.07 at most with the holes twice as far apart, at the same coverage (6 holes, in PBEsol); by 0.01 eV on average and 0.02 at most with a finer k-mesh (6 holes, in PBEsol); by 0.04 eV on average and 0.14 at most with a cutoff of 600 eV and exact projectors (6 holes, in r²SCAN). At the top of a tall species the holes' distance moved one by 0.11 eV. No thicker slab of a metal was tested. No shift of a surface species from a free molecule was checked against measurements, and such a one also has the error of the face's vacuum level. The lines are for this coverage, and include the field of the species in the other cells. In three PBEsol tests outside metals, a quarter of the coverage moved a line by 0.14 to 0.37 eV, or 14 to 27% of the species' change to the vacuum level. A line also depends on its structure: bonds 0.02 Å shorter moved one molecule's Hf 4f by 0.22 eV.", "substrate": {"about": "Its own lines are of a hole in a supercell of 128 atoms of the bulk crystal, at the slab's calculated lattice. The scales' crystals have lattices of their own, so even a pure metal's line can differ a little from the one that sets its scale.", "binding_energy_eV": {"Ru 3d5/2": {"r²SCAN": 278.67, "RPBE": 278.71, "PBEsol": 278.68}, "Al 2p3/2": {"r²SCAN": 71.62, "RPBE": 71.71, "PBEsol": 71.67}}, "clean_face's_work_function_eV": {"r²SCAN": 4.75, "RPBE": 4.58, "PBEsol": 4.8}, "work_function_with_the_species_in_r²SCAN_eV": 4.81}, "lines": [{"line": "Al 2p3/2", "atom": "Al1", "which_is": "Al in CH3AlCl, bonded to C and Cl, and to 2 Ru of the surface", "atoms_like_it_with_itself": 1, "bond_lengths_ang": {"C": [1.95], "Cl": [2.26], "surface Ru": [2.44, 2.65]}, "height_over_the_clean_face's_outermost_heavy_atom_ang": 2.1, "binding_energy_eV": {"r²SCAN": 72.85, "RPBE": 72.88, "PBEsol": 72.86}, "shifts": [{"from": "the substrate's own line", "eV": {"r²SCAN": 1.23, "RPBE": 1.18, "PBEsol": 1.19}, "initial-state_part_in_r²SCAN_eV": 1.03, "final-state_part_in_r²SCAN_eV": 0.2}, {"from": "free AlMeCl2's Al bonded to C and 2 Cl", "eV": {"r²SCAN": -3.94, "RPBE": -3.9, "PBEsol": -3.73}, "initial-state_part_in_r²SCAN_eV": -0.86, "final-state_part_in_r²SCAN_eV": -3.08}], "in_r²SCAN": {"bader_charge_without_and_with_the_hole_e": [1.99, 1.18], "species'_gain_of_bader_electrons_with_the_hole": 1.58, "correction_for_the_hole's_images_already_included_eV": -0.01}}, {"line": "Cl 2p3/2", "atom": "Cl2", "which_is": "Cl, bonded to Al and 2 Ru of the surface", "atoms_like_it_with_itself": 1, "bond_lengths_ang": {"surface Al": [2.43], "surface Ru": [2.48, 2.5]}, "height_over_the_clean_face's_outermost_heavy_atom_ang": 1.9, "binding_energy_eV": {"r²SCAN": 198.86, "RPBE": 198.91, "PBEsol": 198.97}, "shifts": [{"from": "free AlMeCl2's Cl bonded to Al", "eV": {"r²SCAN": -2.3, "RPBE": -2.33, "PBEsol": -2.14}, "initial-state_part_in_r²SCAN_eV": 1.09, "final-state_part_in_r²SCAN_eV": -3.39}], "in_r²SCAN": {"bader_charge_without_and_with_the_hole_e": [-0.65, -0.12], "species'_gain_of_bader_electrons_with_the_hole": 0.53, "correction_for_the_hole's_images_already_included_eV": -0.01}}, {"line": "C 1s", "atom": "C3", "which_is": "C in CH3AlCl, bonded to 3 H and Al", "atoms_like_it_with_itself": 1, "bond_lengths_ang": {"H": [1.09, 1.09, 1.09], "Al": [1.95]}, "height_over_the_clean_face's_outermost_heavy_atom_ang": 3.8, "binding_energy_eV": {"r²SCAN": 283.09, "RPBE": 283.2, "PBEsol": 283.21}, "shifts": [{"from": "free AlMeCl2's C bonded to 3 H and Al", "eV": {"r²SCAN": -2.53, "RPBE": -2.57, "PBEsol": -2.46}, "initial-state_part_in_r²SCAN_eV": -0.39, "final-state_part_in_r²SCAN_eV": -2.14}], "in_r²SCAN": {"bader_charge_without_and_with_the_hole_e": [-0.71, -1.36], "species'_gain_of_bader_electrons_with_the_hole": 0.62, "correction_for_the_hole's_images_already_included_eV": -0.17}}, {"line": "Cl 2p3/2", "atom": "Cl4", "which_is": "Cl in CH3AlCl, bonded to Al, and to Ru of the surface", "atoms_like_it_with_itself": 1, "bond_lengths_ang": {"Al": [2.26], "surface Ru": [2.5]}, "height_over_the_clean_face's_outermost_heavy_atom_ang": 2.6, "binding_energy_eV": {"r²SCAN": 198.67, "RPBE": 198.71, "PBEsol": 198.74}, "shifts": [{"from": "free AlMeCl2's Cl bonded to Al", "eV": {"r²SCAN": -2.48, "RPBE": -2.53, "PBEsol": -2.37}, "initial-state_part_in_r²SCAN_eV": 0.46, "final-state_part_in_r²SCAN_eV": -2.94}], "in_r²SCAN": {"bader_charge_without_and_with_the_hole_e": [-0.72, -0.1], "species'_gain_of_bader_electrons_with_the_hole": 0.59, "correction_for_the_hole's_images_already_included_eV": -0.03}}, {"line": "Ru 3d5/2", "atom": "Ru5", "which_is": "surface Ru bonded to 6 Al and 4 Ru, and to Cl and Al of the species", "atoms_like_it_with_itself": 1, "bond_lengths_ang": {"Al": [2.55, 2.59, 2.6, 2.6, 2.64, 2.69], "Ru": [2.93, 3.04, 3.09, 3.14], "species Cl": [2.5], "species Al": [2.65]}, "height_over_the_clean_face's_outermost_heavy_atom_ang": 0.1, "binding_energy_eV": {"r²SCAN": 278.81, "RPBE": 278.83, "PBEsol": 278.82}, "shifts": [{"from": "the substrate's own line", "eV": {"r²SCAN": 0.14, "RPBE": 0.13, "PBEsol": 0.13}, "initial-state_part_in_r²SCAN_eV": 0.2, "final-state_part_in_r²SCAN_eV": -0.06}], "in_r²SCAN": {"bader_charge_without_and_with_the_hole_e": [-1.69, -1.5], "correction_for_the_hole's_images_already_included_eV": 0.0}}, {"line": "Al 2p3/2", "atom": "Al6", "which_is": "surface Al bonded to 6 Ru and 4 Al, and to Cl of the species", "atoms_like_it_with_itself": 1, "bond_lengths_ang": {"Ru": [2.52, 2.54, 2.55, 2.59, 2.68, 2.68], "Al": [2.85, 2.93, 3.0, 3.01], "species Cl": [2.43]}, "height_over_the_clean_face's_outermost_heavy_atom_ang": 0.0, "binding_energy_eV": {"r²SCAN": 72.43, "RPBE": 72.49, "PBEsol": 72.46}, "shifts": [{"from": "the substrate's own line", "eV": {"r²SCAN": 0.82, "RPBE": 0.78, "PBEsol": 0.79}, "initial-state_part_in_r²SCAN_eV": 0.88, "final-state_part_in_r²SCAN_eV": -0.06}], "in_r²SCAN": {"bader_charge_without_and_with_the_hole_e": [1.93, 0.51], "correction_for_the_hole's_images_already_included_eV": 0.0}}, {"line": "Ru 3d5/2", "atom": "Ru7", "which_is": "surface Ru bonded to 6 Al and 4 Ru, and to Cl of the species", "atoms_like_it_with_itself": 2, "bond_lengths_ang": {"Al": [2.52, 2.58, 2.58, 2.6, 2.64, 2.68], "Ru": [2.91, 2.99, 3.01, 3.04], "species Cl": [2.5]}, "height_over_the_clean_face's_outermost_heavy_atom_ang": 0.1, "binding_energy_eV": {"r²SCAN": 278.62, "RPBE": 278.66, "PBEsol": 278.65}, "shifts": [{"from": "the substrate's own line", "eV": {"r²SCAN": -0.05, "RPBE": -0.05, "PBEsol": -0.03}, "initial-state_part_in_r²SCAN_eV": 0.09, "final-state_part_in_r²SCAN_eV": -0.14}], "in_r²SCAN": {"bader_charge_without_and_with_the_hole_e": [-1.54, -1.4], "correction_for_the_hole's_images_already_included_eV": 0.0}}, {"line": "Ru 3d5/2", "atom": "Ru8", "which_is": "surface Ru bonded to 6 Al and 4 Ru, and to Al of the species", "atoms_like_it_with_itself": 1, "bond_lengths_ang": {"Al": [2.55, 2.58, 2.58, 2.59, 2.6, 2.61], "Ru": [2.8, 2.97, 3.0, 3.14], "species Al": [2.44]}, "height_over_the_clean_face's_outermost_heavy_atom_ang": 0.0, "binding_energy_eV": {"r²SCAN": 278.67, "RPBE": 278.71, "PBEsol": 278.68}, "shifts": [{"from": "the substrate's own line", "eV": {"r²SCAN": 0.01, "RPBE": 0.0, "PBEsol": 0.0}, "initial-state_part_in_r²SCAN_eV": 0.03, "final-state_part_in_r²SCAN_eV": -0.02}], "in_r²SCAN": {"bader_charge_without_and_with_the_hole_e": [-2.36, -2.1], "correction_for_the_hole's_images_already_included_eV": 0.0}}], "agreement_of_the_functionals": {"shifts_whose_sign_they_agree_on": 7, "shifts_whose_sign_they_disagree_on": 0, "other_shifts_within_0.1_eV_of_zero_in_one_or_more": 2, "their_mean_span": "0.09 eV, or 6% of the shifts' mean size"}, "clean_face's_top_atoms'_binding_energies_in_r²SCAN_eV": ["Ru bonded to 6 Al and 4 Ru, 0.0 Å deep: 278.53", "Al bonded to 6 Ru and 4 Al, 0.0 Å deep: 71.71", "Al bonded to 8 Ru and 6 Al, 2.1 Å deep: 71.68", "Ru bonded to 8 Al and 6 Ru, 2.1 Å deep: 278.81"], "structure": {"about": "In Å, with z along the outward normal. The atoms with lines are numbered, and the rest of the species and the slab's nearest atoms follow.", "cell_ang": [[11.907, 0.0, 0.0], [-5.954, 8.42, 0.0], [0.0, 0.0, 21.0]], "atoms": ["Al1 0.00 0.00 0.00", "Cl2 -0.28 3.48 -0.15", "C3 0.90 -0.28 1.71", "Cl4 -2.17 0.35 0.53", "Ru5 -1.83 0.00 -1.92", "Al6 -0.24 2.04 -2.11", "Ru7 1.18 4.31 -2.01", "Ru8 1.31 0.02 -2.06", "H 0.75 0.58 2.36", "H 1.97 -0.44 1.58", "H 0.47 -1.15 2.20", "Ru -1.73 4.27 -2.00", "Ru 1.21 2.16 -4.16", "Al 2.66 6.34 -2.10", "Ru -1.75 2.14 -4.15", "Al -0.28 4.27 -4.13", "Al 2.72 0.05 -4.22", "Al 2.73 -2.13 -2.08", "Al 2.68 2.21 -2.05", "Al -0.25 -2.06 -2.10", "Al -3.24 2.17 -2.10", "Al -0.30 6.44 -2.11", "Al -0.29 0.03 -4.13", "Al -3.24 0.04 -4.15", "Al 2.69 4.27 -4.17", "Ru 4.10 0.06 -2.09", "Ru -4.76 0.07 -2.09", "Ru 1.22 -2.07 -4.17", "Ru 1.21 6.37 -4.18", "Ru 4.18 4.28 -2.09", "Ru -1.76 -2.05 -4.16"]}, "run_times": ["the ground state of a slab in VASP, in PBEsol and then RPBE and then r²SCAN (71 atoms): 737 s on 16 vCPUs (AMD EPYC).", "a core hole of a slab in VASP, in PBEsol and then RPBE and then r²SCAN, 8 runs (71 atoms): 713 to 1,346 s each on 16 vCPUs (AMD EPYC, Intel Xeon)."]}